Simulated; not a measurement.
{"formula": "K4CdF6", "space_group": "R-3c", "property": "refractive index and optical absorption", "method": {"name": "r²SCAN by independent particles, moved to HSE06's gap, without excitons, local fields, phonons or spin–orbit coupling", "program": "dft", "known_error": "In our tests on 54 crystals with direct gaps over 1.2 eV, it missed the refractive index measured below the gap by 3% on average, while Abbe numbers were about a quarter too high, and absorption near the edge was often only half the measured."}, "notes": ["The onsets rest on HSE06's gap, which is too narrow in such halides, and leave out excitons, which lower a real edge and so take back part of that error. In our tests on five, that gap lay from 1.5 eV under the measured edge of absorption to 0.3 above it.", "The remaining notes are on the crystal's structure and ground state.", "The gap of a halide in r²SCAN is typically 25 to 35% too narrow, by our tests."], "structure": {"cell": {"a": 10.254, "c": 12.729}, "sites": [["K", "6a", 0, 0, 0.25], ["K", "18e", 0.3643, 0, 0.25], ["Cd", "6b", 0, 0, 0], ["F", "36f", 0.027, 0.1882, 0.3975]], "relaxed_in": "r²SCAN", "starting_structure": "a calculated one from the Alexandria database"}, "values": {"refractive_index_at_long_wavelengths": 1.43, "electronic_permittivity": 2.05, "refractive_index_at_589_nm": 1.44, "birefringence_at_long_wavelengths": 0.006, "birefringence_at_589_nm": 0.006, "abbe_number": 88, "onset_of_direct_absorption_at_1_per_μm_eV": 7.59, "onset_above_band_gap_eV": 0.76, "onset_of_direct_absorption_at_10_per_μm_eV": 8.04, "direct_absorption_at_589_nm_per_μm": 0, "efficiency_of_an_ideal_solar_cell_0.5_μm_thick_by_direct_absorption_percent": 0.0}, "ground_state": {"method": "r²SCAN", "program": "dft", "energy_above_hull_meV_per_atom": 4, "magnetic_order": "none"}, "notes_on_the_results": {"notes": ["Every transition is moved up by 1.31 eV, which makes the least direct gap 6.95 eV, as in HSE06. The band gap in HSE06 is 6.83 eV, and without phonons nothing is absorbed between the two.", "The transition across r²SCAN's least direct gap, at Γ, is forbidden or nearly so: its Kane energy 2|p|²/m is under 0.01 eV. The first transition at that point whose mean Kane energy is 1 eV or more lies 0.66 eV higher.", "Direct absorption that is under 1 per μm, but can still matter in a thick piece, begins at the least direct gap of 6.95 eV.", "Up to 14 eV, the mean ε₂, smoothed by 0.1 eV, has peaks of 1.1 at 9.2 eV, 0.92 at 10.2 eV, 1.8 at 11.6 eV and 1.2 at 12.9 eV."]}, "run_times": {"this_property": ["HSE06 single point with band energies (22 atoms, 3×3×3 k-mesh, bands at 3 k-points): 37 s on 16 vCPUs (Intel Xeon).", "r²SCAN single point with independent-particle optics (22 atoms, 54 k-points, 181 bands, k·p interpolation between the k-points): 33 s on 4 vCPUs (AMD EPYC).", "r²SCAN single point with independent-particle optics (22 atoms, 54 k-points, 1 k-point for the optics, 52 empty bands): 12 s on 4 vCPUs (AMD EPYC).", "Together these used 13 vCPU-minutes."]}}